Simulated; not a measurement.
{"formula": "AlVMoO6", "space_group": "P4_2nm", "property": "phonon spectrum", "method": {"name": "harmonic phonons by finite displacements in r²SCAN+U", "program": "The DFT code for the forces and phonopy 4.13 for the interpolation, with our own scripts for the force constants and sums", "known_error": "In our tests of r²SCAN on magnetic insulators, mostly with a U, the highest optical frequency at Γ, without any longitudinal shift, was typically 1% from the measured one and at worst 35% (17 crystals), and the entropy, which lacks the spins' part, up to 22% too low (4)."}, "notes": ["The force constants are from frozen waves at 6 distinct wavevectors, on a superlattice that is at least 8 Å across.", "The LO–TO splitting is from Born charges and ε∞ found by perturbation theory with PBEsol+U, on the crystal as relaxed in PBEsol+U, with a U of 4.38 eV on Mo and 2.4 eV on V, so the longitudinal modes and the highest frequency are less sure than the rest.", "On a superlattice under 10 Å across the displacements may be off by 5% or more, since it has few of the long waves on which they rest.", "The sums over the modes are given whether or not the crystal survives to each temperature, and leave out anharmonicity, thermal expansion and the spins' part.", "An instability between the calculated wavevectors could be missed, as could a weak one to a uniform strain.", "The Debye temperature is that of a Debye spectrum with the same mean frequency, and can lie far from the usual one, which rests on the sound waves.", "The dispersion's lines are in the reciprocal axes of the conventional cell, and run from Γ up to the wave that doubles the primitive cell. A point with * is interpolated, which is least sure for the lowest branches, and can make a real mode imaginary. At ζ = 0 the longitudinal modes have their shift for that direction. On a superlattice under 10 Å across, a low mode with * can be off by half or more, as one was in our test of HfVGe.", "The remaining notes are on the crystal's structure and ground state.", "The gap in r²SCAN+U may be too narrow, but a U on Mo or W can also open a gap in a crystal that is really a metal.", "r²SCAN+U can choose the wrong magnetic order, or give one to a crystal that really has none.", "A U can give moments to a compound with one d electron that really has none, as it does the metal SrVO₃, and VO₂, whose ions really pair."], "structure": {"cell": {"a": 4.471, "c": 8.946}, "sites": [["Al", "2a", 0, 0, 0], ["V", "2a", 0, 0, 0.3374], ["Mo", "2a", 0, 0, 0.6648], ["O", "4c", 0.1976, 0.1976, 0.1626], ["O", "4c", 0.2016, 0.2016, 0.8382], ["O", "4c", 0.2036, 0.2036, 0.4971]], "relaxed_in": "r²SCAN+U (U = 1 eV on V and 2.7 eV on Mo)", "starting_structure": "a calculated one from the Alexandria database"}, "values": {"has_imaginary_modes": false, "highest_frequency_cm-1": 839, "optical_frequencies_at_gamma_cm-1": [97, 97, 166, 178, 190, 190, 220, 220, 241, 273, 277, 277, 279, 286, 313, 317, 317, 342, 342, 360, 387, 387, 398, 415, 421, 421, 438, 442, 442, 454, 454, 465, 497, 500, 500, 503, 523, 523, 525, 543, 543, 552, 618, 624, 679, 679, 698, 717, 725, 799, 837], "frequencies_at_zone_boundary_cm-1": {"A": [56, 56, 112, 112, 174, 178, 190, 190, 251, 251, 255, 260, 273, 273, 288, 288, 309, 309, 315, 316, 327, 329, 343, 345, 382, 391, 407, 407, 433, 442, 445, 445, 449, 455, 465, 465, 478, 478, 488, 494, 497, 497, 556, 556, 568, 568, 681, 681, 709, 709, 766, 770, 810, 815], "Z": [71, 71, 90, 90, 160, 160, 160, 160, 191, 191, 248, 248, 255, 255, 259, 259, 306, 306, 338, 338, 340, 340, 400, 400, 406, 406, 436, 436, 439, 439, 450, 450, 465, 465, 479, 479, 497, 497, 520, 520, 532, 532, 548, 548, 624, 624, 678, 678, 694, 694, 738, 738, 824, 824], "X": [72, 72, 173, 173, 186, 186, 205, 205, 210, 210, 235, 235, 274, 274, 279, 279, 294, 294, 307, 307, 345, 345, 360, 360, 387, 387, 408, 408, 420, 420, 446, 446, 474, 474, 482, 482, 499, 499, 529, 529, 536, 536, 547, 547, 609, 609, 654, 654, 715, 715, 770, 770, 837, 837], "M": [74, 74, 104, 104, 123, 123, 206, 206, 214, 214, 260, 260, 304, 304, 310, 310, 316, 316, 327, 327, 344, 344, 357, 357, 374, 374, 398, 398, 422, 422, 437, 437, 448, 448, 460, 460, 478, 478, 488, 488, 501, 501, 551, 551, 576, 576, 682, 682, 712, 712, 766, 766, 813, 813], "R": [89, 89, 171, 171, 187, 187, 190, 190, 214, 214, 247, 247, 257, 257, 286, 286, 294, 294, 326, 326, 342, 342, 349, 349, 379, 379, 415, 415, 420, 420, 450, 450, 469, 469, 483, 483, 503, 503, 526, 526, 534, 534, 546, 546, 618, 618, 657, 657, 696, 696, 800, 800, 816, 816]}, "dispersion_cm-1": {"(ζ, 0, 0)": {"ζ = 0": [0, 0, 0, 97, 101, 166, 178, 190, 199, 220, 241, 273, 274, 277, 279, 286, 313, 317, 317, 342, 342, 360, 373, 387, 398, 399, 415, 421, 430, 438, 442, 449, 454, 461, 465, 497, 500, 500, 503, 523, 525, 543, 543, 552, 618, 624, 650, 679, 698, 717, 725, 799, 813, 837], "ζ = 1/4*": [67, 107, 117, 122, 150, 159, 191, 196, 201, 228, 242, 246, 256, 273, 276, 289, 305, 317, 318, 323, 340, 369, 375, 379, 384, 390, 396, 415, 424, 428, 448, 452, 457, 464, 465, 491, 500, 511, 515, 521, 534, 539, 540, 554, 613, 617, 649, 664, 713, 719, 735, 795, 824, 839], "ζ = 1/2": [72, 72, 173, 173, 186, 186, 205, 205, 210, 210, 235, 235, 274, 274, 279, 279, 294, 294, 307, 307, 345, 345, 360, 360, 387, 387, 408, 408, 420, 420, 446, 446, 474, 474, 482, 482, 499, 499, 529, 529, 536, 536, 547, 547, 609, 609, 654, 654, 715, 715, 770, 770, 837, 837]}, "(ζ, ζ, 0)": {"ζ = 0": [0, 0, 0, 97, 101, 166, 178, 190, 199, 220, 241, 273, 274, 277, 279, 286, 313, 317, 317, 342, 342, 360, 373, 387, 398, 399, 415, 421, 430, 438, 442, 449, 454, 461, 465, 497, 500, 500, 503, 523, 525, 543, 543, 552, 618, 624, 650, 679, 698, 717, 725, 799, 813, 837], "ζ = 1/4*": [73, 91, 111, 114, 178, 188, 193, 207, 222, 224, 245, 247, 256, 274, 277, 291, 303, 311, 326, 329, 332, 348, 357, 373, 375, 396, 398, 415, 418, 429, 446, 451, 455, 458, 475, 481, 488, 501, 506, 512, 530, 536, 553, 561, 579, 596, 645, 679, 707, 723, 754, 787, 827, 836], "ζ = 1/2": [74, 74, 104, 104, 123, 123, 206, 206, 214, 214, 260, 260, 304, 304, 310, 310, 316, 316, 327, 327, 344, 344, 357, 357, 374, 374, 398, 398, 422, 422, 437, 437, 448, 448, 460, 460, 478, 478, 488, 488, 501, 501, 551, 551, 576, 576, 682, 682, 712, 712, 766, 766, 813, 813]}, "(0, 0, ζ)": {"ζ = 0": [0, 0, 0, 97, 97, 166, 178, 190, 190, 220, 220, 241, 277, 277, 279, 286, 312, 317, 317, 342, 342, 360, 387, 387, 398, 407, 415, 421, 421, 442, 442, 454, 454, 465, 494, 500, 500, 503, 523, 523, 525, 538, 543, 543, 618, 619, 679, 679, 698, 707, 725, 731, 803, 837], "ζ = 1/4*": [49, 49, 84, 90, 90, 173, 182, 182, 189, 219, 220, 220, 255, 287, 287, 292, 298, 298, 304, 343, 343, 375, 382, 393, 393, 411, 430, 430, 433, 440, 440, 457, 457, 461, 492, 492, 495, 501, 522, 522, 527, 536, 545, 545, 621, 621, 678, 678, 693, 703, 733, 733, 810, 834], "ζ = 1/2": [71, 71, 90, 90, 160, 160, 160, 160, 191, 191, 248, 248, 255, 255, 259, 259, 306, 306, 338, 338, 340, 340, 400, 400, 406, 406, 436, 436, 439, 439, 450, 450, 465, 465, 479, 479, 497, 497, 520, 520, 532, 532, 548, 548, 624, 624, 678, 678, 694, 694, 738, 738, 824, 824]}}, "density_of_states": {"bin_width_cm-1": 50, "percent_of_modes": [0, 3, 3, 7, 8, 9, 11, 7, 10, 12, 9, 4, 2, 4, 4, 3, 4]}, "mean_frequency_cm-1": 415, "mean_frequency_by_element_cm-1": {"Al": 389, "V": 285, "Mo": 236, "O": 470}, "debye_temperature_of_the_mean_frequency_K": 796, "widest_gap_cm-1": 17, "branch_groups": [{"branches": 46, "range_cm-1": [0, 625], "kinetic_energy_percent": {"O": 62, "Al": 13, "Mo": 13, "V": 12}}, {"branches": 2, "range_cm-1": [642, 682], "kinetic_energy_percent": {"O": 91}}, {"branches": 6, "range_cm-1": [692, 839], "kinetic_energy_percent": {"O": 92}}], "zero_point_energy_meV_per_atom": 77.1, "vibrational_free_energy_meV_per_atom": {"50 K": 77, "100 K": 76, "200 K": 71, "298 K": 58, "600 K": -13, "1000 K": -161}, "vibrational_entropy_J_per_K_mol_atoms": {"50 K": 0.5, "100 K": 2.6, "200 K": 8.8, "298 K": 15.0, "600 K": 29.4, "1000 K": 41.4}, "isochoric_heat_capacity_J_per_K_mol_atoms": {"50 K": 1.4, "100 K": 5.2, "200 K": 13.2, "298 K": 17.8, "600 K": 22.7, "1000 K": 24.1}, "isochoric_specific_heat_at_298_K_J_per_g_K": 0.593, "mean_on_site_force_constant_N_per_m": {"Al": 267, "V": 316, "Mo": 455, "O": 238}, "rms_displacement_along_one_axis_at_298_K_Å": {"Al": 0.061, "V": 0.069, "Mo": 0.062, "O": 0.067}, "rms_displacement_along_one_axis_at_0_K_Å": {"Al": 0.044, "V": 0.04, "Mo": 0.033, "O": 0.052}, "rms_displacement_by_axis_at_298_K_Å": {"Al": {"c": 0.059, "perpendicular to c": 0.062}, "V": {"c": 0.071, "perpendicular to c": 0.069}, "Mo": {"c": 0.065, "perpendicular to c": 0.06}, "O": {"c": 0.064, "perpendicular to c": 0.068}}}, "ground_state": {"method": "r²SCAN+U", "program": "dft", "energy_above_hull_meV_per_atom": 21, "magnetic_order": "antiferromagnetic"}, "notes_on_the_results": {"notes": ["The optical frequencies at Γ are without the shift of the longitudinal modes, which takes none above the highest.", "The zone's boundary is listed only where a wave doubles the cell. The softest mode there has 51% of its kinetic energy on Mo and 35% on V, and moves the atoms mostly perpendicular to c. V moves furthest.", "The forces are those of its calculated antiferromagnetic order at 0 K."]}, "run_times": {"this_property": ["r²SCAN+U single point (18 atoms, 128 k-points, spin-polarised): 41 s on 4 vCPUs (AMD EPYC).", "r²SCAN+U single point, 73 runs (spin-polarised): from 19 s (18 atoms, 128 k-points) to 71 s (36 atoms, 64 k-points) on 16 vCPUs, summing to 60 min.", "PBEsol+U single point, 5 runs (18 atoms, spin-polarised): from 11 s (36 k-points, light settings) to 40 s (216 k-points) on 4 vCPUs (AMD EPYC), summing to 95 s.", "PBEsol+U search for the lowest filling of the orbitals, 2 runs (18 atoms, spin-polarised, light settings): 11 s (18 k-points) and 51 s (16 k-points) on 4 vCPUs (AMD EPYC).", "PBEsol+U relaxation (18 atoms, 75 k-points, spin-polarised, 5 steps): 11 s on 16 vCPUs (AMD EPYC).", "PBEsol+U single point with band energies, 3 runs (18 atoms, 216 k-points, spin-polarised): from 21 s (bands at 68 k-points) to 24 s (bands at 67 k-points) on 16 vCPUs (AMD EPYC), summing to 69 s.", "PBEsol+U single point with band energies (18 atoms, 216 k-points, bands at 10 k-points, spin-polarised): 36 s on 4 vCPUs (AMD EPYC).", "PBEsol+U DFPT permittivity and Born charges with their ground state (18 atoms, 128 k-points, further k-points of its own for the field's response, spin-polarised): 53 s on 16 vCPUs (AMD EPYC).", "phonopy, phonon spectrum and thermal properties from given force constants (18 atoms): 5 s on 4 vCPUs (Intel Xeon).", "phonopy, phonon density of states from given force constants (18 atoms): 2 s on 4 vCPUs (Intel Xeon).", "phonopy, phonon dispersion from given force constants (18 atoms): 2 s on 4 vCPUs (Intel Xeon).", "Together these used 17 vCPU-hours."]}}